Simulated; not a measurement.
{"formula": "Pb5SeS4", "space_group": "I4/mmm", "property": "spin–orbit splittings at the band edges", "method": {"name": "r²SCAN with spin–orbit coupling", "program": "dft", "known_error": "In our tests on 11 semiconductors with no atom heavier than tellurium, r²SCAN's split-off energies were typically 5% under the measured ones (in Carrier and Wei, arXiv:cond-mat/0403409), while its gaps are usually too narrow, and its spin splittings have had only one test against measurement (Sakano et al., arXiv:1205.3005)."}, "notes": ["The bands, and so the gap, were made self-consistent with spin–orbit coupling, with no atom moved.", "The crystal has an inversion, which with time reversal keeps every level twofold, so no band's spins are split.", "Coordinates of k are in the reciprocal axes of the conventional cell.", "The remaining notes are on the crystal's structure and ground state.", "The ground state's two gaps alone don't show whether spin–orbit coupling has inverted the bands.", "Without spin–orbit coupling, the gap in r²SCAN+rVV10 of a compound of Pb, Bi or Po can be far wider than the real one, as it is in PbTe and Bi₂Te₃.", "With spin–orbit coupling a gap in r²SCAN+rVV10 is usually too narrow, unless the bands are inverted, so it needn't be nearer the real one than the gap without."], "caution": "Some of these results are doubtful; see the notes after them.", "structure": {"cell": {"a": 4.232, "c": 29.909}, "sites": [["Pb", "2a", 0, 0, 0], ["Pb", "4e", 0, 0, 0.2], ["Pb", "4e", 0, 0, 0.3978], ["Se", "2b", 0, 0, 0.5], ["S", "4e", 0, 0, 0.1007], ["S", "4e", 0, 0, 0.2993]], "relaxed_in": "r²SCAN+rVV10", "starting_structure": "a calculated one from the Alexandria database"}, "values": {"r²SCAN_gap_without_the_coupling_eV": 0.58, "r²SCAN_gap_with_the_coupling_eV": 0.08, "valence_top_at": "zone-boundary point k = (0.5, 0, 0.5)", "conduction_bottom_at": "zone-boundary point k = (0.5, 0, 0.5)", "valence_spin_splitting_meV": 0, "valence_spin_splitting_coefficient_α_eV_Å": 0, "conduction_spin_splitting_meV": 0, "conduction_spin_splitting_coefficient_α_eV_Å": 0}, "ground_state": {"method": "r²SCAN+rVV10", "program": "dft", "energy_above_hull_meV_per_atom": 6, "magnetic_order": "none"}, "notes_on_the_results": {"notes": ["In so narrow a gap the coupling may have inverted the bands, which this calculation doesn't check.", "Without the coupling, neither edge is a threefold level that lies clear of the other bands, so no split-off energy is given."]}, "run_times": {"this_property": ["r²SCAN single point, 2 runs (10 atoms): 11 s (49 k-points) and 26 s (243 k-points) on 4 vCPUs (Intel Xeon).", "r²SCAN single point with band energies (10 atoms, 128 k-points, bands at 76 k-points): 10 s on 16 vCPUs (Intel Xeon).", "r²SCAN single point with band energies, 2 runs (10 atoms, 128 k-points): 24 s (bands at 24 k-points) and 27 s (bands at 27 k-points) on 4 vCPUs (Intel Xeon).", "r²SCAN+SOC single point with band energies (10 atoms, 81 k-points, with a search for the band edges over many further k-points): 42 s on 16 vCPUs (Intel Xeon).", "Together these used 20 vCPU-minutes."]}}